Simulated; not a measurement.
{"material": "amorphous Mg₂P₂O₇ on Si", "family": "amorphous insulators on silicon, germanium and other cubic channels", "design": {"channel": "Si", "host": "P", "guest": "Mg", "share": 0.5, "nitrogen": 0}, "what": "one periodic stack of amorphous Mg₂P₂O₇ and Si(001), with two interfaces", "formula": "Mg24O100P24Si88", "method": "A stack is periodic, with two abrupt interfaces on Si(001), and has no native oxide, interlayer, hydrogen or fixed charge. The insulator has just enough extra anions to take the electrons of the faces' cut bonds. The insulator was melted and quenched between the faces by the learned potential PET-MAD, with every mass set to 25 u, under restraints that keep the channel whole, its back bonds free of anions, the anions apart and the film unpolarised. Then r²SCAN relaxed it for up to about eight steps at one k-point, with the channel's inner planes held, and lined up the two sides by the potentials at their atoms. The insulator's edges are medians over 6 cells of the glass alone, which PET-MAD quenched and r²SCAN relaxed. They are from PBE0 with 1/ε∞ of exact exchange, in one snapshot of PET-MAD's zero-point and 300 K vibrations. The channel's edges are HSE06's at r²SCAN's lattice, with the valence edge raised as spin–orbit coupling raises r²SCAN's. The code is our DFT code, but for the channel's lattice and spin–orbit shift and the glass's ε∞, which are VASP's.", "check_against_measurements": {"summary": "This method failed its check, against internal photoemission from one group on 12 channels and photoemission from seven groups on silicon. Between channels, a change in the insulator's conduction edge over the channel's valence edge was 0.68 eV off (root mean square), where 0.5 was allowed and predicting no change gives 0.70. A change of insulator was 0.69 eV off for electrons, against 0.64, and 0.87 for holes, against 0.92. Without silica, both were about twice as far off as predicting no change. Against internal photoemission, the conduction edges of insulators other than silica lay 0.5 eV too low on silicon, on average, and 0.5 eV too high on germanium. Barriers for holes were 0.7 eV too high on average, and Al₂O₃'s and HfO₂'s on silicon 0.9 to 2.3 eV too high. Nine of the alloy channels weren't compared, SiGe among them. The channel's gap, which the barrier for electrons subtracts, is unchecked, as are the density, the permittivity and the bonds.", "properties": {}}, "caveats": ["The potential feels no long-range field, and it sets where the ions near the interface end up, and so the interface's dipole. Melting eight pairs again in r²SCAN moved their mean barriers by up to 0.7 eV, and the standard errors leave that out.", "A stack has a gap if r²SCAN gives it over 0.3 eV at its one k-point. The others are averaged in, and the mean is unsound if they are the majority.", "By our own rule, a cell is partly crystallised if its cations' strongest Bragg peak is over half a perfect crystal's. Glassy ones have 0.15 to 0.4 of it, and some lie between.", "The hybrid's gaps of these glasses can miss those of real films by about 2 eV either way. Silica's is 9.9 eV against a measured 8.9 (Afanas'ev and Stesmans, 2000)."], "against_photoemission": "This very pair wasn't compared. In the check's MgO on Si, the insulator's conduction edge over the channel's valence edge is 0.80 eV below one group's measured value, and the barrier for holes is 0.31 eV above what follows from that group's gap of the insulator. This design may miss by another amount.", "this_stack": {"electron_barrier_ev": null, "hole_barrier_ev": null, "r2scan_gap_at_one_k_point_ev": 0.253}, "mean_of_all_stacks": {"electron_barrier_ev": null, "hole_barrier_ev": null, "percent_with_a_gap": 30.0}, "partly_crystallised": false, "strongest_bragg_peak_of_the_cations": 0.185, "mean_atom_of_the_channel_faces": {"bonds_to_insulator_anions": 2.0, "bonds_to_insulator_cations": 0.0, "bonds_along_the_face": 0.0, "share_with_under_four_bonds": 0.0}, "largest_force_left_ev_angstrom": 0.452, "quench_ps": 14.7, "structure_from_learned_potential": {"lattice_angstrom": [[10.88, 0.0, 0.0], [0.0, 10.88, 0.0], [0.0, 0.0, 32.661]], "sites_fractional": [["Si", 0.0189, 0.0156, 0.4138], ["Si", 0.2211, 0.2336, 0.4157], ["Si", 0.9803, 0.4877, 0.4171], ["Si", 0.2625, 0.7823, 0.4179], ["Si", 0.4845, 0.9818, 0.4208], ["Si", 0.7832, 0.2744, 0.4173], ["Si", 0.5246, 0.5212, 0.4231], ["Si", 0.7209, 0.7442, 0.4182], ["Si", 0.1218, 0.3805, 0.3748], ["Si", 0.3804, 0.1318, 0.3789], ["Si", 0.1256, 0.8769, 0.3714], ["Si", 0.373, 0.6237, 0.3802], ["Si", 0.6294, 0.3807, 0.3782], ["Si", 0.876, 0.127, 0.3743], ["Si", 0.62, 0.8797, 0.3741], ["Si", 0.8701, 0.6327, 0.3776], ["Si", 0.0008, 0.2513, 0.3327], ["Si", 0.2559, 0.006, 0.3335], ["Si", 0.9982, 0.7487, 0.3335], ["Si", 0.2526, 0.503, 0.3349], ["Si", 0.5041, 0.254, 0.3357], ["Si", 0.7497, 0.0013, 0.3337], ["Si", 0.4954, 0.748, 0.3344], ["Si", 0.7517, 0.5026, 0.3342], ["Si", 0.125, 0.125, 0.2915], ["Si", 0.375, 0.375, 0.2915], ["Si", 0.125, 0.625, 0.2915], ["Si", 0.375, 0.875, 0.2915], ["Si", 0.625, 0.125, 0.2915], ["Si", 0.875, 0.375, 0.2915], ["Si", 0.625, 0.625, 0.2915], ["Si", 0.875, 0.875, 0.2915], ["Si", 0.0, 0.0, 0.2498], ["Si", 0.25, 0.25, 0.2498], ["Si", 0.0, 0.5, 0.2498], ["Si", 0.25, 0.75, 0.2498], ["Si", 0.5, 0.0, 0.2498], ["Si", 0.75, 0.25, 0.2498], ["Si", 0.5, 0.5, 0.2498], ["Si", 0.75, 0.75, 0.2498], ["Si", 0.125, 0.375, 0.2082], ["Si", 0.375, 0.125, 0.2082], ["Si", 0.125, 0.875, 0.2082], ["Si", 0.375, 0.625, 0.2082], ["Si", 0.625, 0.375, 0.2082], ["Si", 0.875, 0.125, 0.2082], ["Si", 0.625, 0.875, 0.2082], ["Si", 0.875, 0.625, 0.2082], ["Si", 0.0, 0.25, 0.1666], ["Si", 0.25, 0.0, 0.1666], ["Si", 0.0, 0.75, 0.1666], ["Si", 0.25, 0.5, 0.1666], ["Si", 0.5, 0.25, 0.1666], ["Si", 0.75, 0.0, 0.1666], ["Si", 0.5, 0.75, 0.1666], ["Si", 0.75, 0.5, 0.1666], ["Si", 0.125, 0.125, 0.1249], ["Si", 0.375, 0.375, 0.1249], ["Si", 0.125, 0.625, 0.1249], ["Si", 0.375, 0.875, 0.1249], ["Si", 0.625, 0.125, 0.1249], ["Si", 0.875, 0.375, 0.1249], ["Si", 0.625, 0.625, 0.1249], ["Si", 0.875, 0.875, 0.1249], ["Si", 0.0053, 0.9955, 0.0816], ["Si", 0.2523, 0.2474, 0.0805], ["Si", 0.0046, 0.4953, 0.0835], ["Si", 0.2454, 0.756, 0.0824], ["Si", 0.4948, 0.0087, 0.0839], ["Si", 0.7396, 0.2616, 0.0864], ["Si", 0.4986, 0.5023, 0.0821], ["Si", 0.7549, 0.7469, 0.0832], ["Si", 0.126, 0.3718, 0.0391], ["Si", 0.3805, 0.1302, 0.0359], ["Si", 0.1319, 0.8767, 0.034], ["Si", 0.3725, 0.631, 0.0424], ["Si", 0.6238, 0.3798, 0.0393], ["Si", 0.8712, 0.1368, 0.0514], ["Si", 0.6257, 0.8807, 0.0476], ["Si", 0.8878, 0.6246, 0.0418], ["Si", 0.9679, 0.2622, 0.0039], ["Si", 0.2861, 0.9826, 0.9913], ["Si", 0.0289, 0.7166, 0.9946], ["Si", 0.2435, 0.5126, 0.0002], ["Si", 0.5333, 0.2359, 0.9927], ["Si", 0.7333, 0.03, 0.0118], ["Si", 0.4896, 0.7775, 0.0057], ["Si", 0.7808, 0.4809, 0.0025], ["O", 0.7378, 0.4798, 0.7181], ["Mg", 0.6541, 0.2291, 0.795], ["Mg", 0.4968, 0.1831, 0.681], ["O", 0.8759, 0.3725, 0.9868], ["Mg", 0.155, 0.9377, 0.4898], ["P", 0.6426, 0.6383, 0.939], ["Mg", 0.966, 0.704, 0.6432], ["O", 0.2227, 0.7975, 0.5448], ["O", 0.5101, 0.571, 0.7349], ["O", 0.9716, 0.336, 0.6089], ["O", 0.0012, 0.7176, 0.8679], ["O", 0.3921, 0.8723, 0.9843], ["P", 0.2515, 0.2171, 0.506], ["O", 0.435, 0.4872, 0.5607], ["O", 0.8458, 0.23, 0.5269], ["O", 0.4834, 0.456, 0.4637], ["Mg", 0.986, 0.3056, 0.5508], ["Mg", 0.5306, 0.4008, 0.5178], ["P", 0.7495, 0.0338, 0.8362], ["O", 0.1923, 0.631, 0.7345], ["O", 0.7108, 0.7188, 0.9076], ["P", 0.4328, 0.0836, 0.7711], ["Mg", 0.4279, 0.4178, 0.9207], ["P", 0.6409, 0.672, 0.5422], ["O", 0.6121, 0.3899, 0.8666], ["O", 0.1101, 0.4545, 0.8935], ["Mg", 0.4667, 0.1071, 0.5163], ["Mg", 0.8897, 0.1167, 0.7559], ["Mg", 0.8471, 0.5386, 0.769], ["P", 0.7373, 0.3455, 0.705], ["O", 0.6189, 0.3219, 0.6816], ["O", 0.0001, 0.4592, 0.5239], ["O", 0.7547, 0.2543, 0.7404], ["O", 0.924, 0.5326, 0.6482], ["O", 0.4523, 0.9613, 0.7978], ["O", 0.0461, 0.5553, 0.4567], ["Mg", 0.2989, 0.2835, 0.7823], ["O", 0.2032, 0.7848, 0.4619], ["O", 0.4627, 0.4922, 0.6391], ["O", 0.1422, 0.7411, 0.6676], ["O", 0.1779, 0.3554, 0.7448], ["O", 0.24, 0.913, 0.8254], ["Mg", 0.0691, 0.61, 0.916], ["P", 0.6317, 0.4836, 0.8325], ["O", 0.1371, 0.6104, 0.9797], ["O", 0.9915, 0.7345, 0.7218], ["O", 0.2719, 0.0773, 0.4982], ["O", 0.2023, 0.3747, 0.8271], ["O", 0.0122, 0.2033, 0.723], ["P", 0.6739, 0.7586, 0.6278], ["O", 0.9935, 0.1568, 0.9676], ["O", 0.662, 0.5429, 0.5284], ["O", 0.763, 0.5055, 0.8215], ["P", 0.3803, 0.5034, 0.6031], ["P", 0.1429, 0.7439, 0.7147], ["Mg", 0.6616, 0.2437, 0.9016], ["O", 0.8125, 0.7258, 0.7678], ["O", 0.2394, 0.2844, 0.4628], ["O", 0.6318, 0.6678, 0.5918], ["O", 0.1399, 0.2389, 0.5316], ["O", 0.3792, 0.8766, 0.4196], ["O", 0.1898, 0.6712, 0.8259], ["O", 0.3278, 0.4468, 0.9684], ["O", 0.0816, 0.1559, 0.8678], ["P", 0.4612, 0.4695, 0.7606], ["Mg", 0.5806, 0.5375, 0.6821], ["Mg", 0.1667, 0.512, 0.7799], ["O", 0.3829, 0.0296, 0.8707], ["P", 0.4945, 0.9659, 0.6057], ["O", 0.4759, 0.1907, 0.7979], ["O", 0.382, 0.8908, 0.6165], ["O", 0.5205, 0.0047, 0.4682], ["O", 0.2879, 0.2963, 0.8947], ["Mg", 0.3452, 0.6523, 0.5351], ["O", 0.5728, 0.4189, 0.7922], ["O", 0.6186, 0.7045, 0.6655], ["O", 0.3605, 0.5141, 0.7898], ["O", 0.9919, 0.9648, 0.4588], ["O", 0.8883, 0.0404, 0.8495], ["O", 0.5591, 0.6036, 0.838], ["O", 0.2144, 0.5505, 0.5105], ["P", 0.8978, 0.0744, 0.9429], ["O", 0.0002, 0.5814, 0.8029], ["O", 0.0206, 0.8994, 0.5345], ["O", 0.0697, 0.3748, 0.6767], ["O", 0.7175, 0.9052, 0.8515], ["O", 0.8073, 0.1622, 0.9244], ["O", 0.5074, 0.0827, 0.6301], ["O", 0.5159, 0.7275, 0.5266], ["Mg", 0.2387, 0.12, 0.897], ["O", 0.8237, 0.9862, 0.974], ["Mg", 0.2455, 0.7781, 0.6185], ["O", 0.3738, 0.2615, 0.5238], ["O", 0.2422, 0.0439, 0.9507], ["O", 0.3377, 0.2516, 0.6632], ["P", 0.7395, 0.1704, 0.5061], ["O", 0.6243, 0.6335, 0.4301], ["O", 0.8103, 0.7764, 0.6288], ["O", 0.4238, 0.3518, 0.7402], ["O", 0.8838, 0.3796, 0.4316], ["O", 0.6303, 0.12, 0.992], ["O", 0.7557, 0.8249, 0.4568], ["O", 0.7438, 0.1971, 0.458], ["Mg", 0.6102, 0.7672, 0.8568], ["O", 0.2928, 0.104, 0.7671], ["P", 0.3704, 0.9302, 0.8391], ["P", 0.2493, 0.2689, 0.6291], ["O", 0.9039, 0.2535, 0.8231], ["P", 0.0835, 0.7834, 0.55], ["O", 0.5981, 0.7272, 0.9736], ["O", 0.9692, 0.7294, 0.9494], ["O", 0.9641, 0.9786, 0.9189], ["O", 0.9058, 0.9358, 0.7437], ["O", 0.5363, 0.5684, 0.9232], ["P", 0.9861, 0.1484, 0.8348], ["O", 0.5347, 0.2834, 0.9456], ["O", 0.2739, 0.3972, 0.607], ["O", 0.1839, 0.8657, 0.7311], ["Mg", 0.8859, 0.8208, 0.9039], ["O", 0.7425, 0.0297, 0.511], ["O", 0.7347, 0.7739, 0.5337], ["O", 0.8442, 0.3239, 0.6718], ["O", 0.6139, 0.2236, 0.5191], ["O", 0.1244, 0.1215, 0.4215], ["O", 0.0152, 0.8096, 0.7963], ["O", 0.0262, 0.6822, 0.5204], ["O", 0.966, 0.4273, 0.743], ["P", 0.2257, 0.4055, 0.8725], ["Mg", 0.8676, 0.8944, 0.4974], ["P", 0.918, 0.8063, 0.757], ["O", 0.0369, 0.0897, 0.7954], ["O", 0.3273, 0.5071, 0.8769], ["P", 0.0532, 0.3343, 0.7252], ["O", 0.6702, 0.1363, 0.8544], ["O", 0.7399, 0.5501, 0.9589], ["O", 0.4321, 0.8064, 0.8514], ["P", 0.0789, 0.552, 0.5038], ["O", 0.7406, 0.0594, 0.7903], ["O", 0.617, 0.8878, 0.617], ["O", 0.5073, 0.9858, 0.5589], ["Mg", 0.3688, 0.6332, 0.8368], ["P", 0.9508, 0.3982, 0.6488], ["O", 0.0622, 0.7531, 0.5946], ["Mg", 0.6101, 0.8924, 0.5076], ["O", 0.4988, 0.0751, 0.7308], ["P", 0.0527, 0.692, 0.8247], ["Mg", 0.1621, 0.9778, 0.7766], ["O", 0.3084, 0.6235, 0.5992]]}, "structure_after_r2scan": {"lattice_angstrom": [[10.88, 0.0, 0.0], [0.0, 10.88, 0.0], [0.0, 0.0, 32.661]], "sites_fractional": [["Si", 0.0173, 0.0091, 0.4147], ["Si", 0.2199, 0.2264, 0.416], ["Si", 0.9803, 0.4779, 0.4156], ["Si", 0.262, 0.7767, 0.4174], ["Si", 0.4847, 0.9737, 0.419], ["Si", 0.7826, 0.2669, 0.4176], ["Si", 0.5247, 0.5117, 0.4236], ["Si", 0.7194, 0.7354, 0.4175], ["Si", 0.1233, 0.3743, 0.3741], ["Si", 0.3801, 0.1276, 0.3786], ["Si", 0.1236, 0.8727, 0.3708], ["Si", 0.3729, 0.618, 0.3795], ["Si", 0.6293, 0.3739, 0.3775], ["Si", 0.875, 0.1213, 0.3739], ["Si", 0.6217, 0.874, 0.373], ["Si", 0.871, 0.627, 0.3775], ["Si", 0.9993, 0.2481, 0.333], ["Si", 0.2543, 0.0034, 0.3341], ["Si", 0.9959, 0.7458, 0.3333], ["Si", 0.2511, 0.5005, 0.3345], ["Si", 0.5022, 0.2511, 0.3353], ["Si", 0.7482, 0.9986, 0.3332], ["Si", 0.4942, 0.7449, 0.3346], ["Si", 0.7501, 0.5001, 0.3346], ["Si", 0.125, 0.125, 0.2915], ["Si", 0.375, 0.375, 0.2915], ["Si", 0.125, 0.625, 0.2915], ["Si", 0.375, 0.875, 0.2915], ["Si", 0.625, 0.125, 0.2915], ["Si", 0.875, 0.375, 0.2915], ["Si", 0.625, 0.625, 0.2915], ["Si", 0.875, 0.875, 0.2915], ["Si", 0.0, 0.0, 0.2498], ["Si", 0.25, 0.25, 0.2498], ["Si", 0.0, 0.5, 0.2498], ["Si", 0.25, 0.75, 0.2498], ["Si", 0.5, 0.0, 0.2498], ["Si", 0.75, 0.25, 0.2498], ["Si", 0.5, 0.5, 0.2498], ["Si", 0.75, 0.75, 0.2498], ["Si", 0.125, 0.375, 0.2082], ["Si", 0.375, 0.125, 0.2082], ["Si", 0.125, 0.875, 0.2082], ["Si", 0.375, 0.625, 0.2082], ["Si", 0.625, 0.375, 0.2082], ["Si", 0.875, 0.125, 0.2082], ["Si", 0.625, 0.875, 0.2082], ["Si", 0.875, 0.625, 0.2082], ["Si", 0.0, 0.25, 0.1666], ["Si", 0.25, 0.0, 0.1666], ["Si", 0.0, 0.75, 0.1666], ["Si", 0.25, 0.5, 0.1666], ["Si", 0.5, 0.25, 0.1666], ["Si", 0.75, 0.0, 0.1666], ["Si", 0.5, 0.75, 0.1666], ["Si", 0.75, 0.5, 0.1666], ["Si", 0.125, 0.125, 0.1249], ["Si", 0.375, 0.375, 0.1249], ["Si", 0.125, 0.625, 0.1249], ["Si", 0.375, 0.875, 0.1249], ["Si", 0.625, 0.125, 0.1249], ["Si", 0.875, 0.375, 0.1249], ["Si", 0.625, 0.625, 0.1249], ["Si", 0.875, 0.875, 0.1249], ["Si", 0.0053, 0.9946, 0.0815], ["Si", 0.2509, 0.2477, 0.0807], ["Si", 0.0028, 0.4962, 0.083], ["Si", 0.2433, 0.7568, 0.0821], ["Si", 0.4935, 0.0102, 0.0843], ["Si", 0.7395, 0.2611, 0.0867], ["Si", 0.4969, 0.5031, 0.0822], ["Si", 0.754, 0.7471, 0.0834], ["Si", 0.1237, 0.3706, 0.0389], ["Si", 0.377, 0.1289, 0.0358], ["Si", 0.1289, 0.876, 0.0322], ["Si", 0.3671, 0.6287, 0.0423], ["Si", 0.6208, 0.3775, 0.0397], ["Si", 0.8684, 0.1335, 0.0516], ["Si", 0.6226, 0.8798, 0.0483], ["Si", 0.884, 0.6247, 0.0407], ["Si", 0.9643, 0.26, 0.0046], ["Si", 0.2844, 0.9827, 0.9907], ["Si", 0.0252, 0.714, 0.9929], ["Si", 0.2389, 0.5113, 0.9989], ["Si", 0.5296, 0.2326, 0.9942], ["Si", 0.7293, 0.0275, 0.0122], ["Si", 0.4835, 0.7769, 0.0075], ["Si", 0.7772, 0.477, 0.0031], ["O", 0.7018, 0.4291, 0.7106], ["Mg", 0.6913, 0.2234, 0.7938], ["Mg", 0.4903, 0.124, 0.675], ["O", 0.8734, 0.37, 0.9868], ["Mg", 0.1536, 0.924, 0.4913], ["P", 0.6355, 0.6359, 0.9417], ["Mg", 0.9587, 0.6777, 0.6432], ["O", 0.2213, 0.7694, 0.5461], ["O", 0.5303, 0.5778, 0.7459], ["O", 0.9751, 0.3187, 0.6064], ["O", 0.9401, 0.6934, 0.8648], ["O", 0.3908, 0.8716, 0.9838], ["P", 0.2545, 0.1992, 0.5054], ["O", 0.4443, 0.459, 0.5646], ["O", 0.8509, 0.2114, 0.5245], ["O", 0.4869, 0.4426, 0.4638], ["Mg", 0.9903, 0.2871, 0.5493], ["Mg", 0.534, 0.3809, 0.5186], ["P", 0.7505, 0.0235, 0.8387], ["O", 0.1633, 0.6109, 0.7316], ["O", 0.705, 0.7214, 0.9128], ["P", 0.4472, 0.0741, 0.7683], ["Mg", 0.4274, 0.4199, 0.9189], ["P", 0.6439, 0.6469, 0.5404], ["O", 0.5928, 0.3829, 0.8726], ["O", 0.1028, 0.4532, 0.8886], ["Mg", 0.4705, 0.0883, 0.5146], ["Mg", 0.8811, 0.0776, 0.7514], ["Mg", 0.8113, 0.4982, 0.7632], ["P", 0.7221, 0.2955, 0.6975], ["O", 0.6164, 0.2456, 0.6734], ["O", 0.0108, 0.4328, 0.5181], ["O", 0.7535, 0.2138, 0.7342], ["O", 0.9158, 0.5066, 0.6479], ["O", 0.4706, 0.9634, 0.8005], ["O", 0.0551, 0.543, 0.4536], ["Mg", 0.2948, 0.2805, 0.7787], ["O", 0.2042, 0.7769, 0.4615], ["O", 0.4621, 0.4729, 0.6438], ["O", 0.1338, 0.7259, 0.6654], ["O", 0.1487, 0.3383, 0.7482], ["O", 0.2614, 0.8779, 0.8193], ["Mg", 0.0367, 0.5989, 0.9118], ["P", 0.6061, 0.4593, 0.8335], ["O", 0.1302, 0.6066, 0.9791], ["O", 0.9705, 0.718, 0.7145], ["O", 0.2749, 0.0608, 0.4951], ["O", 0.2136, 0.3862, 0.8236], ["O", 0.0054, 0.1735, 0.7221], ["P", 0.6711, 0.7356, 0.6254], ["O", 0.9901, 0.156, 0.9678], ["O", 0.6679, 0.5184, 0.5263], ["O", 0.7118, 0.4081, 0.8069], ["P", 0.3843, 0.4746, 0.6064], ["P", 0.1218, 0.7271, 0.7123], ["Mg", 0.6506, 0.2332, 0.9035], ["O", 0.7826, 0.6811, 0.7552], ["O", 0.2385, 0.2729, 0.4633], ["O", 0.6342, 0.6411, 0.5899], ["O", 0.1446, 0.2147, 0.5321], ["O", 0.3771, 0.8713, 0.4164], ["O", 0.1362, 0.6635, 0.8277], ["O", 0.3213, 0.4464, 0.9663], ["O", 0.0899, 0.1487, 0.8581], ["P", 0.4324, 0.5089, 0.7683], ["Mg", 0.5658, 0.5361, 0.689], ["Mg", 0.1518, 0.5061, 0.7796], ["O", 0.3661, 0.0327, 0.8665], ["P", 0.4894, 0.9281, 0.5984], ["O", 0.5092, 0.1897, 0.7838], ["O", 0.3854, 0.8423, 0.6087], ["O", 0.524, 0.99, 0.466], ["O", 0.2877, 0.3058, 0.8916], ["Mg", 0.3494, 0.6261, 0.538], ["O", 0.4868, 0.4317, 0.8074], ["O", 0.6087, 0.6905, 0.663], ["O", 0.3372, 0.5923, 0.788], ["O", 0.9921, 0.9554, 0.4593], ["O", 0.8903, 0.0355, 0.851], ["O", 0.6106, 0.5962, 0.8391], ["O", 0.2225, 0.533, 0.5075], ["P", 0.8944, 0.072, 0.9435], ["O", 0.9606, 0.5501, 0.8011], ["O", 0.0213, 0.8739, 0.5339], ["O", 0.0598, 0.3454, 0.6762], ["O", 0.7228, 0.8987, 0.8585], ["O", 0.8032, 0.1592, 0.9252], ["O", 0.4858, 0.0471, 0.6215], ["O", 0.5177, 0.6986, 0.5249], ["Mg", 0.2342, 0.1272, 0.8959], ["O", 0.8201, 0.9829, 0.9743], ["Mg", 0.239, 0.7456, 0.6169], ["O", 0.3776, 0.2426, 0.5224], ["O", 0.2447, 0.0457, 0.9494], ["O", 0.3342, 0.2163, 0.6679], ["P", 0.7415, 0.1536, 0.5052], ["O", 0.6207, 0.6269, 0.429], ["O", 0.8068, 0.7537, 0.6276], ["O", 0.3758, 0.4053, 0.7443], ["O", 0.8823, 0.3727, 0.4312], ["O", 0.6266, 0.1164, 0.9919], ["O", 0.753, 0.8152, 0.4564], ["O", 0.7413, 0.1859, 0.4571], ["Mg", 0.6139, 0.7574, 0.8602], ["O", 0.3056, 0.0981, 0.7708], ["P", 0.38, 0.9265, 0.8379], ["P", 0.2492, 0.2381, 0.6329], ["O", 0.9091, 0.2254, 0.8105], ["P", 0.0818, 0.7561, 0.5493], ["O", 0.5948, 0.717, 0.9787], ["O", 0.9631, 0.7279, 0.9478], ["O", 0.9624, 0.9776, 0.9195], ["O", 0.859, 0.9024, 0.7369], ["O", 0.5268, 0.5748, 0.9238], ["P", 0.9887, 0.1244, 0.8279], ["O", 0.5256, 0.279, 0.9471], ["O", 0.2842, 0.3623, 0.6097], ["O", 0.1611, 0.8472, 0.7304], ["Mg", 0.8681, 0.8235, 0.9047], ["O", 0.7435, 0.0132, 0.509], ["O", 0.736, 0.7503, 0.5316], ["O", 0.8351, 0.2929, 0.6653], ["O", 0.617, 0.2057, 0.5193], ["O", 0.12, 0.1171, 0.4204], ["O", 0.9636, 0.7785, 0.7917], ["O", 0.0289, 0.6576, 0.518], ["O", 0.9335, 0.3966, 0.7367], ["P", 0.226, 0.4159, 0.8697], ["Mg", 0.8679, 0.8783, 0.4976], ["P", 0.8816, 0.774, 0.7495], ["O", 0.0302, 0.0414, 0.7922], ["O", 0.318, 0.5245, 0.8757], ["P", 0.0327, 0.3082, 0.7246], ["O", 0.673, 0.1303, 0.8549], ["O", 0.7304, 0.5405, 0.9592], ["O", 0.442, 0.8095, 0.856], ["P", 0.0871, 0.5318, 0.5007], ["O", 0.7411, 0.0355, 0.7926], ["O", 0.6175, 0.8637, 0.6107], ["O", 0.5043, 0.9512, 0.5518], ["Mg", 0.3148, 0.6746, 0.8392], ["P", 0.9444, 0.3724, 0.647], ["O", 0.0537, 0.7206, 0.5928], ["Mg", 0.6114, 0.8692, 0.5046], ["O", 0.4852, 0.0321, 0.7265], ["P", 0.9984, 0.6674, 0.8225], ["Mg", 0.178, 0.9628, 0.7741], ["O", 0.3041, 0.5889, 0.6001]]}, "definitions": "The barrier for holes is the channel's valence edge less the insulator's, and that for electrons is the insulator's conduction edge less the channel's. By our own rule, the glass's valence edge passes over one filled level for every 20 anions, which in oxides usually puts it 0.2 to 0.7 eV under the highest, and with nitrogen can put it further. Its conduction edge passes over up to as many empty levels that are spread over fewer than ten atoms.", "notes_on_the_results": {"why_null": "Most of this design's stacks have no gap, so charge can cross their interfaces and pin the line-up. The mean barriers are left null, as are those of each stack with no gap."}, "run_times": ["r²SCAN and HSE06 on the channel's crystal in our DFT code (8 atoms): 26 s on 16 vCPUs (Intel Xeon).", "melt, quench and vibrations of the glass with PET-MAD, 6 runs (121 atoms): 3,923 to 8,839 s each on 4 vCPUs (AMD EPYC).", "r²SCAN relaxation of the glass in our DFT code, 6 runs (121 atoms): 111 to 966 s each on 16 vCPUs (AMD EPYC, Intel Xeon).", "levels of the glass in our DFT code, once with HSE06 and twice with dielectric-dependent PBE0, 6 runs (121 atoms): 343 to 695 s each on 16 vCPUs (AMD EPYC, Intel Xeon).", "melt and quench of the insulator on the channel with PET-MAD, 10 runs (236 atoms): 563 to 3,127 s each on 16 vCPUs (AMD EPYC, Intel Xeon).", "r²SCAN relaxation of the stack in our DFT code, 10 runs (236 atoms): 130 to 416 s each on 16 vCPUs (AMD EPYC, Intel Xeon)."]}